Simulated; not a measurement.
{"formula": "RbK2AgBr4", "space_group": "Cmcm", "property": "relaxed structure and formation energy", "method": {"name": "r²SCAN+rVV10", "program": "dft"}, "notes": ["A learned potential took the relaxation's first steps, and DFT finished it. No distortion of lower symmetry was looked for, except any that an order of spins or orbitals brings, so the crystal may be unstable against one.", "The hull is built from a list of measured and predicted phases of these elements, in the same method. Most of those were relaxed by a learned potential and then loosely by DFT, which in a few left the potential's cell as it was.", "In our tests the cohesive energies of 22 transition metals missed by 0.4 eV per atom on average, and a compound carries its elements' errors in proportion.", "A label such as Br1 counts that element's sites, in the structure's order.", "The formation energy is relative to bcc Rb, bcc K, fcc Ag and solid Br₂.", "Our list of phases has no other structure of this formula, so none was compared.", "r²SCAN+rVV10 puts Cu's and Ag's filled d levels too high, so such a compound's gap is typically 1 to 2 eV too narrow, and can close."], "values": {"formation_energy_eV_per_atom": -1.575, "energy_above_hull_meV_per_atom": 25, "cohesive_energy_eV_per_atom": 3.05, "band_gap_eV": 3.41, "gap_is_direct": true, "least_direct_gap_eV": 3.41, "density_g_per_cm3": 3.57, "volume_Å3_per_atom": 34.35, "magnetic_order": "none", "dimensions_of_bonding": 3, "is_polar": false, "nearest_neighbours_Å": {"Ag–Br": 2.69, "K–Br": 3.16, "Rb–Br": 3.47}, "neighbours": {"Rb": "6 Br (2 at 3.47 and 4 at 3.49 Å) [RbBr₆ trigonal prism]", "K": "6 Br at 3.16 to 3.29 Å [KBr₆ octahedron, angles 85 to 93°]", "Ag": "4 Br (2 at 2.69 and 2 at 2.71 Å) [AgBr₄ tetrahedron, angles 96 to 115°]", "Br1": "4 K at 3.16 Å", "Br2": "2 Ag at 2.71 Å (115° apart), 2 K at 3.29 Å and 2 Rb at 3.47 Å", "Br3": "1 Ag at 2.69 Å, 3 K (1 at 3.20 and 2 at 3.28 Å) and 2 Rb at 3.49 Å"}, "shortest_distances_of_other_pairs_Å": {"K–Ag": 3.84}, "lowest_mixture_of_other_formulas": [{"formula": "KBr", "space_group": "Fm-3m", "share_of_atoms": 0.5, "formation_energy_eV_per_atom": -1.979, "structure_is_from": "the Materials Project"}, {"formula": "Rb2AgBr3", "space_group": "Pnma", "share_of_atoms": 0.375, "formation_energy_eV_per_atom": -1.481, "structure_is_from": "the Materials Project"}, {"formula": "AgBr", "space_group": "Fm-3m", "share_of_atoms": 0.125, "formation_energy_eV_per_atom": -0.436, "structure_is_from": "the Materials Project"}], "energy_above_that_mixture_meV_per_atom": 25}, "structure": {"cell": {"a": 4.565, "b": 15.24, "c": 15.799}, "sites": [["Rb", "4c", 0, 0.1168, 0.25], ["K", "8f", 0, 0.3682, 0.0554], ["Ag", "4c", 0, 0.8486, 0.25], ["Br", "4a", 0, 0, 0], ["Br", "4c", 0, 0.445, 0.25], ["Br", "8f", 0, 0.2696, 0.6236]], "relaxed_in": "r²SCAN+rVV10", "before_relaxation": {"source": "a calculated one from the Alexandria database", "space_group": "Cmcm", "cell": {"a": 4.645, "b": 15.653, "c": 16.38}, "sites": [["Rb", "4c", 0, 0.1168, 0.25], ["K", "8f", 0, 0.37, 0.0533], ["Ag", "4c", 0, 0.8454, 0.25], ["Br", "4a", 0, 0, 0], ["Br", "4c", 0, 0.4405, 0.25], ["Br", "8f", 0, 0.2683, 0.6249]]}}, "notes_on_the_results": {"notes": ["Through its 4 Br, Ag shares corners with 2 Ag (Ag–Br–Ag 115°). That count leaves out Rb and K.", "No moments survive from a start with parallel spins.", "The band gap is direct, at Γ."], "on_the_method": {"known_error": "On compounds with a large volume per atom in our tests, it missed measured formation enthalpies by 0.06 eV per atom and volumes by 1.7% on average. Its competing phases and elements may have used any of our builds. Put on one zero, their energies agreed within 0.13 meV per atom in nine of ten, but about one magnetic run in fifty ended in another state."}}, "run_times": {"relaxation_and_ground_state": ["The learned potential PET-MAD, first guess at the structure, which DFT may not use (16 atoms): 12 s on 4 vCPUs (AMD EPYC).", "r²SCAN+rVV10 single point (16 atoms, 20 k-points, spin-polarised): 47 s on 4 vCPUs (Intel Xeon).", "r²SCAN+rVV10 single point (16 atoms, 80 k-points): 14 s on 16 vCPUs (Intel Xeon).", "r²SCAN+rVV10 relaxation (16 atoms, 20 k-points, 7 steps): 19 s on 16 vCPUs (Intel Xeon).", "r²SCAN+rVV10 single point with band energies (16 atoms, 24 k-points, bands at 28 k-points): 16 s on 16 vCPUs (Intel Xeon).", "r²SCAN+rVV10 single point with band energies (16 atoms, 24 k-points, bands at 4 k-points): 10 s on 4 vCPUs (AMD EPYC).", "Together these used 18 vCPU-minutes."]}}